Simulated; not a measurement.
{"formula": "K2AgF3", "space_group": "Immm", "property": "refractive index and optical absorption", "method": {"name": "r²SCAN by independent particles, moved to HSE06's gap, without excitons, local fields, phonons or spin–orbit coupling", "program": "dft", "known_error": "In our tests on 54 crystals with direct gaps over 1.2 eV, it missed the refractive index measured below the gap by 3% on average, while Abbe numbers were about a quarter too high, and absorption near the edge was often only half the measured."}, "notes": ["The onsets rest on HSE06's gap, which is too narrow in such halides, and leave out excitons, which lower a real edge and so take back part of that error. In our tests on five, that gap lay from 1.5 eV under the measured edge of absorption to 0.3 above it.", "The remaining notes are on the crystal's structure and ground state.", "r²SCAN puts Cu's and Ag's filled d levels too high, so such a compound's gap is typically 1 to 2 eV too narrow, and can close."], "structure": {"cell": {"a": 3.668, "b": 5.21, "c": 10.833}, "sites": [["K", "4i", 0, 0, 0.3336], ["Ag", "2a", 0, 0, 0], ["F", "2d", 0.5, 0, 0.5], ["F", "4j", 0.5, 0, 0.1537]], "relaxed_in": "r²SCAN", "starting_structure": "a calculated one from the Alexandria database"}, "values": {"refractive_index_at_long_wavelengths": 1.52, "electronic_permittivity": 2.3, "refractive_index_at_589_nm": 1.53, "refractive_index_at_589_nm_by_polarisation": {"along a": 1.52, "along b": 1.54, "along c": 1.52}, "birefringence_at_long_wavelengths": 0.015, "birefringence_at_589_nm": 0.018, "abbe_number": 59, "onset_of_direct_absorption_at_1_per_μm_eV": 5.06, "onset_above_band_gap_eV": 0.92, "onset_of_direct_absorption_at_10_per_μm_eV": 7.07, "direct_absorption_at_589_nm_per_μm": 0, "efficiency_of_an_ideal_solar_cell_0.5_μm_thick_by_direct_absorption_percent": 0.0}, "ground_state": {"method": "r²SCAN", "program": "dft", "energy_above_hull_meV_per_atom": 29, "magnetic_order": "none"}, "notes_on_the_results": {"notes": ["Every transition is moved up by 1.50 eV, which makes the least direct gap 4.27 eV, as in HSE06. The band gap in HSE06 is 4.14 eV, and without phonons nothing is absorbed between the two.", "The transition across r²SCAN's least direct gap, at Γ, is forbidden or nearly so: its Kane energy 2|p|²/m is under 0.01 eV. The first transition at that point whose mean Kane energy is 1 eV or more lies 2.32 eV higher.", "Direct absorption that is under 1 per μm, but can still matter in a thick piece, begins at the least direct gap of 4.27 eV.", "Some polarisation reaches 1 per μm at 5.03 eV, and at 5.66 eV all of them do, a spread of 0.63 eV. By axis, it is first reached at 5.66 eV along a, 5.03 eV along b and 5.38 eV along c.", "Up to 11 eV, the mean ε₂, smoothed by 0.1 eV, has peaks of 1.3 at 9.2 eV and 1.9 at 10.1 eV."]}, "run_times": {"this_property": ["HSE06 single point with band energies (6 atoms, 135 k-points, bands at 5 k-points): 10 s on 16 vCPUs (AMD EPYC).", "r²SCAN single point with independent-particle optics (6 atoms, 160 k-points, 80-point k-mesh for the optics, 51 bands, k·p interpolation between the k-points): 20 s on 4 vCPUs (Intel Xeon).", "r²SCAN single point with independent-particle optics (6 atoms, 160 k-points, 1 k-point for the optics, 11 empty bands): 9 s on 4 vCPUs (Intel Xeon).", "Together these used 4.6 vCPU-minutes."]}}